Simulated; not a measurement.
{"formula": "Mn2Mo3O8", "space_group": "P6_3mc", "property": "relaxed structure and ground state", "method": {"name": "PBE0", "program": "dft", "in_general": "The crystal is relaxed with density functional theory in a plane-wave PAW code, using PBE0, a hybrid functional with a quarter of exact exchange, with spin. DFT starts from a learned potential's guess (PET-MAD or PET-OMat) where that lies near the starting structure, and from the starting structure too where the guess goes far. A few collinear magnetic orders are tried wherever a moment survives, and the relaxation keeps the starting symmetry unless such an order lowers it. All this is at 0 K, for perfectly ordered crystals, without zero-point energy, spin–orbit coupling, a Hubbard U or long-range dispersion forces. Here r²SCAN relaxes each crystal first and searches its magnetic orders. PBE0 then relaxes it again on a coarser k-mesh, and its energy is corrected to the usual mesh by the change that r²SCAN shows between the two. In HSE06, where we tested it, that leaves an error of about 2 meV per atom in an insulator, and up to 20 in a metal. Where both functionals give a crystal no moments and a gap of over 0.15 eV, and r²SCAN shows that the coarser mesh displaces its structure, that is corrected in the same way."}, "caution": "Some of these results are doubtful; see the notes after them.", "values": {"volume_Å3_per_atom": 11.41, "density_g_per_cm3": 5.88, "formation_energy_eV_per_atom": -2.001, "band_gap_eV": 3.4, "least_direct_gap_eV": 3.44, "magnetic_order": "ferrimagnetic", "net_spin_moment_μB_per_formula_unit": 0.0, "largest_atomic_spin_moment_μB": 4.2}, "structure": {"cell": {"a": 5.761, "c": 10.325}, "sites": [["Mn", "2b", "1/3", "2/3", 0], ["Mn", "2b", "1/3", "2/3", 0.4399], ["Mo", "6c", 0.1449, 0.8551, 0.7027], ["O", "2a", 0, 0, 0.0664], ["O", "2b", "1/3", "2/3", 0.8032], ["O", "6c", 0.1639, 0.8361, 0.3153], ["O", "6c", 0.4877, 0.5123, 0.594]], "relaxed_in": "PBE0", "starting_structure": "a measured one from the Crystallography Open Database", "before_relaxation": {"space_group": "P6_3mc", "cell": {"a": 5.8, "c": 10.242}, "sites": [["Mn", "2b", "1/3", "2/3", 0], ["Mn", "2b", "1/3", "2/3", 0.4382], ["Mo", "6c", 0.1459, 0.8541, 0.702], ["O", "2a", 0, 0, 0.0642], ["O", "2b", "1/3", "2/3", 0.8036], ["O", "6c", 0.1646, 0.8354, 0.3166], ["O", "6c", 0.4874, 0.5126, 0.5918]]}}, "measured": ["Measured at an unlisted temperature: a = 5.800 Å and c = 10.242 Å (Abe et al., Journal of Solid State Chemistry, 2009; COD 1563739). The relaxed volume is 0.5% smaller. In the measured cell, the relaxed fractional coordinates put every atom within 0.03 Å of its measured place."], "notes_on_the_results": {"notes": ["Relaxed Mn₂Mo₃O₈: space group P6_3mc, 26 atoms in the primitive cell, 11.41 Å³ per atom, 5.88 g/cm³", "Neighbours: Mn1 has 4 O at 2.03 Å [MnO₄ tetrahedron, angles 99 to 119°]. Mn2 has 6 O (3 at 2.12 and 3 at 2.22 Å) [MnO₆ octahedron, angles 74 to 99°]. Mo has 6 O at 1.94 to 2.15 Å and 2 Mo at 2.50 Å [MoO₆ octahedron, uneven bonds, angles 78 to 101°]. O1 has 3 Mo at 2.02 Å. O2 has 1 Mn at 2.03 Å and 3 Mo at 2.15 Å. O3 has 2 Mo at 1.94 Å and 1 Mn at 2.12 Å. O4 has 2 Mn at 2.03 and 2.22 Å and 2 Mo at 2.07 Å. The shortest Mn–Mo distance is 3.30 Å and Mn–Mn 3.38 Å.", "DFT ends in this structure from the starting structure. From a learned potential's guess it ends in another form, which isn't clearly lower. The other start was tried in r²SCAN alone.", "Formation energy: −2.001 eV per atom, from antiferromagnetic δ-Mn (space group Im-3m, not its usual form), bcc Mo (space group Im-3m) and O₂ molecules.", "Magnetism: ferrimagnetic, with no net moment. Spins are opposed in all of the Mn1–Mn2 pairs at 3.38 Å and in all at 4.54 Å. The moments within atomic spheres, whose radii are about 0.4 of each atom's shortest bond and so grow with it, are Mn1 4.05, Mn2 −4.20 μB. r²SCAN searched the magnetic orders from ten collinear starts, and its best with opposed spins was then relaxed in PBE0, as were parallel spins. In PBE0 it lies 22 meV per Mn below them. In r²SCAN itself, the best order with opposed spins lies 19.7 meV per Mn below parallel spins.", "r²SCAN had relaxed the crystal to 11.39 Å³ per atom.", "Band gap (PBE0): 3.40 eV, from the top of the valence bands at a point near k = (0.43, 0, 0) in the spin of the negative moments to the bottom of the conduction bands at M in the other. At their nearest, the two edges' k-points lie 0.09 Å⁻¹ apart. The least direct gap within one spin is 3.44 eV, at M. On this structure r²SCAN's gap is 1.33 eV, and its least direct gap within one spin is 1.37 eV. Here k is in the reciprocal axes of the conventional cell."]}, "run_times": {"this_calculation": ["r²SCAN single point, 25 runs (26 atoms, spin-polarised): from 12 s (32 k-points, light settings) to 31 s (48 k-points) on 4 vCPUs (AMD EPYC), summing to 8.2 min.", "r²SCAN single point, 36 runs (spin-polarised): from 9 s (26 atoms, 75 k-points, light settings) to 58 s (52 atoms, 54 k-points, light settings) on 16 vCPUs, summing to 16 min.", "r²SCAN relaxation, 11 runs (spin-polarised): from 14 s (26 atoms, 75 k-points, 7 steps) to 1.9 min (52 atoms, 45 k-points, 13 steps) on 16 vCPUs, summing to 9.2 min.", "PBE0 single point, 2 runs (26 atoms, 32 k-points, spin-polarised): 86 s to 2.1 min each on 16 vCPUs.", "PBEsol+U single point, 2 runs (26 atoms, 18 k-points, spin-polarised): 12 s each on 4 vCPUs (AMD EPYC).", "PBE0 single point, 2 runs (26 atoms, 32 k-points, spin-polarised): 2.1 min each on 16 vCPUs (AMD EPYC).", "PBE0 relaxation, 2 runs (26 atoms, 32 k-points, spin-polarised, 7 steps): 3.1 to 3.8 min each on 16 vCPUs (AMD EPYC).", "r²SCAN single point with band energies, 2 runs (26 atoms, 196 k-points, spin-polarised): 26 s (bands at 17 k-points) and 40 s (bands at 40 k-points) on 16 vCPUs (AMD EPYC).", "PBE0 single point with band energies (26 atoms, 32 k-points, bands at 1 k-point, spin-polarised): 92 s on 16 vCPUs (AMD EPYC).", "Together these used 12 vCPU-hours."]}}